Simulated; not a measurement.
{"formula": "SrCaS2", "space_group": "P4/nmm", "property": "dielectric response", "method": {"name": "r²SCAN perturbation theory for the field, and r²SCAN+rVV10 finite displacements for the vibrations, at 0 K", "program": "dft", "known_error": "In our tests against measurements, in r²SCAN, electronic permittivities of main-group and closed-shell compounds were typically 4% too high (65 crystals), and static ones under 20 were 4% off (85, mostly measured at room temperature)."}, "notes": ["The indices and the reflectance, at normal incidence, hold well below the gap and above the vibrations, and the polarisability is by Clausius and Mossotti's relation. A single permittivity is a mean over directions, and the single index and the reflectance follow from the mean electronic permittivity. The principal indices are listed lowest first, and the birefringence is their spread.", "Tensors have x along a and y in the plane of a and b, and a Born tensor is that of the atom at its site's listed position, with a row for each direction of the field. An element's sites are numbered in the structure's order.", "The listed frequencies are harmonic, at Γ and transverse, with each degenerate set given once. Stability away from Γ wasn't calculated.", "The remaining notes are on the crystal's structure and ground state.", "The gap in r²SCAN+rVV10 is typically 20 to 30% too narrow, by our tests."], "caution": "The crystal's structure or ground state is in some doubt; see the notes after the results.", "structure": {"origin_choice": 2, "cell": {"a": 4.149, "c": 11.676}, "sites": [["Sr", "2c", 0.25, 0.25, 0.1288], ["Ca", "2c", 0.25, 0.25, 0.6211], ["S", "2c", 0.25, 0.25, 0.3813], ["S", "2c", 0.25, 0.25, 0.8683]], "relaxed_in": "r²SCAN+rVV10", "starting_structure": "a calculated one from the Open Quantum Materials Database"}, "values": {"static_permittivity": 11.0, "electronic_permittivity": 4.44, "ionic_permittivity": 6.59, "refractive_index": 2.11, "principal_refractive_indices": [2.107, 2.107, 2.11], "birefringence": 0.002, "reflectance_below_the_gap": 0.127, "electronic_polarisability_Å3_per_formula_unit": 12.8, "static_permittivity_tensor": [[11.3, 0, 0], [0, 11.3, 0], [0, 0, 10.6]], "electronic_permittivity_tensor": [[4.44, 0, 0], [0, 4.44, 0], [0, 0, 4.45]], "born_charges_e": [{"site": "Sr", "mean": 2.37, "tensor": [[2.36, 0, 0], [0, 2.36, 0], [0, 0, 2.37]]}, {"site": "Ca", "mean": 2.33, "tensor": [[2.32, 0, 0], [0, 2.32, 0], [0, 0, 2.34]]}, {"site": "S1", "mean": -2.33, "tensor": [[-2.33, 0, 0], [0, -2.33, 0], [0, 0, -2.34]]}, {"site": "S2", "mean": -2.36, "tensor": [[-2.35, 0, 0], [0, -2.35, 0], [0, 0, -2.38]]}], "infrared_active_frequencies_cm-1": [78, 160, 183, 197, 230, 291], "permittivity_that_each_adds": [0.03, 0.09, 3.26, 1.69, 1.27, 0.25], "other_optical_frequencies_cm-1": [71, 113, 133, 184, 190, 234, 247, 276], "highest_polar_longitudinal_frequency_cm-1": 344}, "ground_state": {"method": "r²SCAN+rVV10", "program": "dft", "energy_above_hull_meV_per_atom": 23, "magnetic_order": "none"}, "notes_on_the_results": {"notes": ["Of the 6.59 that the ions add to the mean permittivity, 3.26 comes from the vibration at 183 cm⁻¹ (kinetic energy 56% S and 44% Ca), 1.69 from that at 197 cm⁻¹ (74% S, 15% Ca and 11% Sr) and 1.27 from that at 230 cm⁻¹ (76% S and 24% Sr). The polar vibrations' mean frequency, weighted by what each adds and taken over inverse squares, is 196 cm⁻¹.", "The lowest optical vibration's kinetic energy is 68% Sr and 25% S, and the highest one's 70% S and 30% Ca.", "The structure's symmetry forbids piezoelectricity.", "The remaining notes are on the crystal's structure and ground state.", "Another structure of this formula, one from Alexandria in space group R-3m, lies 10 meV per atom below the crystal."]}, "run_times": {"this_property": ["r²SCAN+rVV10 finite-difference Γ-point phonons with their ground state (8 atoms, 100 k-points): 33 s on 16 vCPUs (Intel Xeon).", "r²SCAN DFPT permittivity and Born charges with their ground state (8 atoms, 100 k-points, further k-points of its own for the field's response): 10 s on 16 vCPUs (Intel Xeon).", "Together these used 11 vCPU-minutes."]}}